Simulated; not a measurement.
{"formula": "Sr2Rh2Cd", "space_group": "Immm", "property": "orbital make-up of the electronic states", "method": {"name": "r²SCAN, with Löwdin's projections of the states", "program": "our DFT code", "known_error": "In our tests on 61 crystals, our DFT code and VASP agreed within 0.05 eV on a centre and 1 point on a share nine times in ten, but another choice of orbitals often changes a share by 10 to 60% of itself, and typically moves a centre by 0.1 eV, or by 0.3 for an early metal's d and 0.7 for a metal's p."}, "notes": ["Our DFT code projects the states on free atoms' orbitals, made orthogonal by Löwdin's method, and our own script averages over energy, so counts and shares are approximate.", "A shell's centre is the mean energy of the middle 80% of its filled states, over all its element's atoms, and its marks are the means around their 10% and 90% points. Its count includes its share of the bonds, so a formally empty shell has one too.", "In our tests against measurement (in arXiv:1505.05245 and arXiv:2007.11150), r²SCAN put the d states of Zn and Cd 1.6 to 3.2 eV too high.", "Energies are from the Fermi level, and states are counted down to −12 eV, or −17 for Cd 4d. A shell may have gaps between its marks, so its centre is a mean and needn't be a level. Weight in a distant band can pull a mark far out, and the centre too.", "Densities of states are of both spins, and are converged to about 5%, except beside narrow peaks and in dips. Those at the Fermi level are averaged over about 0.1 eV, so beside a steep edge they take in its tail.", "The rest of the states lies in shells that aren't named, such as most elements' outer s, or in no orbital, as between the atoms. Most metals' empty p shells aren't projected on, so their neighbours' counts and shares take in part of that weight.", "The empty d shell of Sr is projected on for the shares, and not for the counts.", "The d shell of Sr is wide enough to take in part of the neighbours' states, so its weight at the Fermi level can be too high."], "values": {"filled_shells": {"Rh 4d": {"electrons_per_atom": 8.9, "centre_eV": -1.57, "lower_mark_eV": -2.6, "upper_mark_eV": -0.5}, "Cd 4d": {"electrons_per_atom": 10.0, "centre_eV": -8.74, "lower_mark_eV": -8.8, "upper_mark_eV": -8.7}}, "states_at_the_fermi_level_per_eV_per_atom": 0.56, "mean_states_per_eV_per_atom_in_ranges_from_the_fermi_level": {"−1.5 to 0 eV": 1.41, "−0.3 to 0 eV": 0.9, "0 to 0.3 eV": 0.41, "0 to 1.5 eV": 0.47}, "shares_at_the_fermi_level_percent": {"Rh 4d": 61, "Sr 4d": 18, "Cd 4d": 1, "the rest": 20}, "states_at_the_fermi_level_per_eV_per_atom_of_its_element": {"Sr 4d": 0.26, "Rh 4d": 0.85, "Cd 4d": 0.025}}, "structure": {"cell": {"a": 4.466, "b": 5.879, "c": 9.148}, "sites": [["Sr", "4i", 0, 0, 0.2966], ["Rh", "4g", 0, 0.2776, 0], ["Cd", "2b", 0, 0.5, 0.5]], "relaxed_in": "r²SCAN", "starting_structure": "a calculated one from the Alexandria database"}, "ground_state": {"method": "r²SCAN", "program": "our DFT code", "energy_above_hull_meV_per_atom": 0, "magnetic_order": "none"}, "notes_on_the_results": {"notes": ["Within 1.5 eV of the Fermi level the density of states, per eV and atom and averaged over about 0.1 eV, is highest (2.46) at −1.15 eV. It stays above half of that from −1.68 to −0.83 eV, which reaches beyond those 1.5 eV. Within 1.5 eV of the Fermi level it is lowest (0.34) at +0.40 eV."]}, "run_times": {"this_property": ["Our DFT code, r²SCAN single point with density of states, 2 runs (5 atoms, 10×10×10 k-mesh, 18×18×18 k-mesh for the density of states): 14 to 16 s each on 16 vCPUs (AMD EPYC).", "Of these, the runs added for the analysis of the shells (methods run: r²SCAN) used 4.3 vCPU-minutes.", "Of these, the runs added for the analysis of the Fermi level (methods run: r²SCAN) used 3.7 vCPU-minutes.", "A calculation may also rest on runs that weren't added for it."]}}